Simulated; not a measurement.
{"material": "amorphous SiO₂/largely crystalline HfO₂ with an oxide layer of 75% Y and 25% La", "family": "dipole layers between amorphous silica and largely crystalline hafnia", "design": {"dopant": "Y", "codopant": "La", "share": 25}, "added_cations_1e14_per_cm2": {"La": 1.81, "Y": 5.44}, "method": "Learned potentials made this structure. NEP89 quenched the two films, and PET-MAD relaxed them, and then, with every mass set to 25 u, melted the middle of the stack at 5000 K, held it at 3200 K for 4.5 ps, cooled it to 1400 K in 9 ps and then to 100 K, and relaxed it. r²SCAN at 500 eV (PAW, Γ point, dipole correction) then relaxed it for up to 12 steps, towards 0.12 eV/Å. Atoms tagged 0 stayed where the potentials put them, and those tagged 2 moved as one body. The undoped stacks' and crystalline oxides' values were calculated beforehand in the DFT code, with the same PAW files. A threshold shift is the vacuum step of a blank, which is the same stack with a layer of HfO₂, less this stack's.", "check_against_measurements": "This method missed its check: for six elements, differences between mean shifts were 0.32 V off, where 0.25 was allowed and predicting no change gives 0.44. That supports a large change's direction, and not its size. The other quantities are unchecked. Measured with Y alone, in other stacks: −0.14 V for 0.1 nm of its oxide, and −0.22 V for 0.7 nm (Zheng et al., IEEE Transactions on Electron Devices, 2022).", "limits": "There is no silicon channel, gate metal or fixed charge, and the layer was put at the interface by hand. The potentials have no explicit long-range electrostatics. PET-MAD's energies favour large dipoles more than r²SCAN's do, so it probably exaggerates differences between layers. The slab's free faces can set its gap. The melt's height is fixed by an assumed volume for each oxide, which the added thickness mostly repeats.", "note": "This is one small glass. Its step scatters from glass to glass by 0.6 to 1.2 V, depending on the layer, so only the mean of many is a prediction. A state's shares are as the DFT code divides it among the atoms, and another division would give other shares.", "zero_of_the_shifts": "The blank only adds HfO₂ to HfO₂, which should shift nothing, yet its vacuum step lies 0.26 ± 0.05 V from that of the stack with no layer, for an unknown cause. So the zero of these shifts is unsure by about that much, and those from the blank were mostly more negative than the measured ones.", "threshold_shift_of_all_cells_V": {"mean": -0.357, "standard_error": 0.072, "cells": 128, "mean_from_the_stack_with_no_layer": -0.092}, "r2SCAN": {"vacuum_step_hafnia_less_silica_eV": 0.156, "slab_gap_eV": 3.748, "highest_filled_state_shares": {"O": 0.95, "Si": 0.0, "Hf": 0.04, "Y": 0.0, "La": 0.0}, "lowest_empty_state_shares": {"O": 0.61, "Si": 0.33, "Hf": 0.01, "Y": 0.01, "La": 0.05}, "threshold_shift_V": -0.93, "largest_force_left_eV_per_angstrom": 0.555, "dopants": {"La": {"effective_coordination_number": 4.71, "oxygen_bond_angstrom": 2.407, "share_of_its_oxygens_on_Si": 0.6, "share_of_its_oxygens_on_Hf": 0.5}, "Y": {"effective_coordination_number": 5.74, "oxygen_bond_angstrom": 2.279, "share_of_its_oxygens_on_Si": 0.4, "share_of_its_oxygens_on_Hf": 0.67}}, "Si_O_Si_bridges": 41, "oxygens_on_one_Si": 14, "O_O_bonds": 0}, "structure_from_the_learned_potentials": {"cell_angstrom": [10.5, 10.5, 29.0], "elements": "O O O O O O Si O O O O Si O Si O O O O O O Si Si O O O Si O O Si Si O O Si O O O Si Si O O O Si O Si O Si O O O O O Si Si Si O O Si Si O Si O Si O Si O O O Si O O O Si O O O Hf O O O Hf Hf Hf O O O Hf Hf O O O O O O O O O O O Hf O O Hf O Hf O Hf O O Hf Hf O O Hf O O Hf Hf Hf O O O O O Hf Hf Hf O O O O O O Hf O O O Hf Hf O O Hf Hf O O O O Y O Y Y O O Y O O Y O La O La Y O O O", "tags": "10001101011011010100010001101011110100110100101110011000110110110010001012112222121121221212222111111221211221212112211222212111121221121112221211111111111111111111", "positions_angstrom": [[9.417, 7.191, 15.655], [0.661, 9.747, 8.175], [6.392, 0.08, 5.91], [7.056, 6.276, 7.8], [2.405, 2.704, 12.313], [6.73, 4.055, 9.581], [3.548, 4.322, 8.422], [4.246, 0.89, 14.907], [1.014, 5.761, 5.552], [3.36, 3.787, 14.547], [4.472, 9.444, 12.937], [2.032, 4.522, 5.851], [6.83, 6.784, 14.707], [6.84, 10.126, 9.777], [0.21, 8.219, 6.057], [8.64, 2.24, 9.528], [8.786, 9.761, 6.9], [3.533, 5.436, 9.592], [6.623, 9.384, 8.324], [3.448, 2.837, 9.069], [7.683, 5.137, 8.731], [5.026, 8.423, 11.806], [4.848, 4.446, 7.452], [6.923, 8.059, 5.975], [3.56, 4.6, 5.199], [0.016, 5.779, 9.493], [7.159, 5.103, 12.679], [0.083, 6.417, 7.963], [1.452, 10.431, 9.384], [8.781, 2.547, 7.924], [8.482, 10.114, 10.201], [4.962, 3.618, 12.477], [3.717, 9.976, 14.316], [3.734, 7.559, 11.191], [0.452, 0.403, 5.797], [2.859, 5.241, 12.168], [10.4, 6.648, 6.353], [6.131, 1.59, 6.477], [0.392, 4.288, 9.914], [0.694, 9.627, 10.675], [1.228, 3.154, 5.402], [2.818, 6.209, 10.851], [7.602, 1.926, 7.037], [0.953, 1.858, 6.363], [1.24, 6.622, 10.404], [5.069, 4.354, 5.846], [8.83, 5.858, 9.714], [5.791, 9.347, 10.697], [7.331, 2.699, 11.795], [2.431, 1.623, 6.972], [10.278, 2.245, 7.417], [3.394, 3.821, 12.913], [7.168, 2.59, 10.207], [3.51, 1.493, 8.165], [5.62, 2.829, 5.525], [5.017, 1.381, 7.631], [9.894, 0.316, 10.682], [7.318, 6.638, 13.195], [8.871, 6.285, 5.867], [6.527, 3.656, 12.88], [0.526, 1.257, 9.805], [7.275, 6.494, 6.208], [6.243, 7.48, 12.286], [9.199, 8.761, 15.933], [2.263, 4.556, 7.463], [8.531, 4.134, 7.792], [6.382, 1.209, 9.856], [10.399, 9.663, 6.729], [6.222, 5.468, 5.453], [3.064, 0.186, 8.974], [9.861, 0.982, 12.134], [7.186, 9.444, 6.789], [7.498, 9.14, 19.573], [3.899, 10.175, 23.789], [2.372, 4.095, 17.879], [9.154, 7.957, 19.726], [9.136, 2.528, 21.787], [7.395, 7.735, 23.743], [7.401, 10.177, 23.791], [5.646, 3.776, 23.371], [5.687, 8.05, 19.698], [7.398, 1.117, 22.266], [9.145, 0.925, 18.285], [7.271, 1.36, 19.963], [3.897, 2.482, 23.738], [0.577, 0.275, 17.96], [3.902, 6.362, 22.265], [9.148, 10.498, 21.977], [2.351, 9.397, 17.918], [3.896, 4.925, 23.797], [2.102, 9.796, 14.139], [2.142, 2.522, 21.786], [0.402, 4.922, 23.801], [9.143, 7.776, 21.786], [5.65, 10.499, 21.974], [7.345, 6.623, 20.226], [8.953, 6.606, 18.282], [7.28, 1.22, 16.275], [2.166, 2.807, 19.635], [3.87, 9.165, 20.009], [0.403, 6.71, 20.183], [5.651, 9.027, 23.363], [5.644, 2.525, 21.783], [7.412, 5.247, 18.626], [7.396, 4.926, 23.801], [9.153, 2.577, 19.601], [10.246, 3.861, 13.632], [0.392, 2.48, 23.742], [9.145, 3.776, 23.376], [7.226, 0.19, 18.07], [5.65, 5.246, 21.981], [5.691, 4.129, 17.911], [7.398, 6.365, 22.271], [3.939, 6.647, 19.997], [3.892, 1.375, 20.155], [2.152, 9.024, 23.364], [0.402, 6.359, 22.269], [5.604, 2.791, 19.661], [8.888, 3.914, 18.06], [2.158, 7.771, 21.779], [7.391, 2.483, 23.744], [3.905, 7.732, 23.737], [9.15, 5.25, 21.989], [3.877, 0.075, 18.574], [3.898, 1.113, 22.264], [2.044, 8.066, 19.653], [0.268, 9.17, 19.44], [5.884, 6.682, 18.191], [5.472, 9.376, 18.01], [0.407, 7.73, 23.735], [3.92, 3.921, 19.857], [2.15, 5.244, 21.979], [9.149, 9.028, 23.369], [1.208, 7.009, 14.121], [2.338, 1.472, 18.024], [0.4, 10.171, 23.794], [10.198, 5.794, 14.423], [3.92, 5.471, 18.27], [7.327, 3.88, 20.058], [2.146, 10.496, 21.975], [0.397, 1.112, 22.268], [2.148, 3.775, 23.371], [3.952, 6.39, 16.474], [5.651, 7.774, 21.779], [8.938, 6.911, 13.028], [9.22, 9.695, 14.559], [5.485, 2.363, 15.883], [0.395, 3.795, 19.764], [2.244, 7.771, 16.094], [5.779, 7.757, 16.233], [0.538, 4.982, 16.059], [5.407, 1.446, 18.042], [0.271, 5.335, 18.241], [6.867, 3.032, 14.325], [7.838, 9.061, 16.785], [0.449, 3.059, 11.675], [0.067, 9.211, 16.716], [8.997, 1.621, 14.805], [2.046, 6.76, 18.139], [0.348, 8.854, 13.053], [1.754, 3.203, 15.928], [4.069, 8.847, 15.451], [0.308, 1.58, 16.231], [0.514, 1.334, 19.994]]}, "structure_after_r2SCAN": {"cell_angstrom": [10.5, 10.5, 29.0], "elements": "O O O O O O Si O O O O Si O Si O O O O O O Si Si O O O Si O O Si Si O O Si O O O Si Si O O O Si O Si O Si O O O O O Si Si Si O O Si Si O Si O Si O Si O O O Si O O O Si O O O Hf O O O Hf Hf Hf O O O Hf Hf O O O O O O O O O O O Hf O O Hf O Hf O Hf O O Hf Hf O O Hf O O Hf Hf Hf O O O O O Hf Hf Hf O O O O O O Hf O O O Hf Hf O O Hf Hf O O O O Y O Y Y O O Y O O Y O La O La Y O O O", "tags": "10001101011011010100010001101011110100110100101110011000110110110010001012112222121121221212222111111221211221212112211222212111121221121112221211111111111111111111", "positions_angstrom": [[9.284, 7.092, 15.175], [0.661, 9.747, 8.175], [6.392, 0.08, 5.91], [7.056, 6.276, 7.8], [1.905, 2.905, 12.769], [6.706, 4.018, 9.505], [3.548, 4.322, 8.422], [3.33, 0.99, 14.657], [1.014, 5.761, 5.552], [3.472, 3.829, 14.555], [4.018, 9.758, 12.592], [2.032, 4.522, 5.851], [6.719, 6.176, 14.694], [6.842, 10.056, 9.791], [0.21, 8.219, 6.057], [8.616, 2.222, 9.53], [8.786, 9.761, 6.9], [3.502, 5.453, 9.566], [6.623, 9.384, 8.324], [3.448, 2.837, 9.069], [7.683, 5.137, 8.731], [4.786, 8.544, 11.821], [4.848, 4.446, 7.452], [6.923, 8.059, 5.975], [3.56, 4.6, 5.199], [0.008, 5.738, 9.453], [6.364, 5.171, 12.264], [0.083, 6.417, 7.963], [1.458, 10.412, 9.383], [8.781, 2.547, 7.924], [8.496, 10.018, 10.134], [4.603, 3.251, 12.291], [3.152, 10.011, 14.001], [3.632, 7.598, 11.091], [0.452, 0.403, 5.797], [2.894, 5.242, 12.124], [10.4, 6.648, 6.353], [6.131, 1.59, 6.477], [0.404, 4.228, 9.724], [0.67, 9.606, 10.641], [1.228, 3.154, 5.402], [2.772, 6.208, 10.83], [7.602, 1.926, 7.037], [0.953, 1.858, 6.363], [1.174, 6.569, 10.401], [5.069, 4.354, 5.846], [8.832, 5.836, 9.713], [5.9, 9.2, 10.776], [7.106, 2.678, 11.728], [2.431, 1.623, 6.972], [10.278, 2.245, 7.417], [3.22, 3.838, 12.958], [7.101, 2.549, 10.148], [3.51, 1.493, 8.165], [5.62, 2.829, 5.525], [5.017, 1.381, 7.631], [9.875, 0.28, 10.613], [6.873, 6.461, 13.116], [8.871, 6.285, 5.867], [6.141, 3.636, 12.667], [0.521, 1.237, 9.77], [7.275, 6.494, 6.208], [5.718, 7.66, 12.853], [8.804, 8.611, 15.478], [2.263, 4.556, 7.463], [8.531, 4.134, 7.792], [6.372, 1.126, 9.823], [10.399, 9.663, 6.729], [6.222, 5.468, 5.453], [3.064, 0.186, 8.974], [9.7, 0.974, 12.02], [7.186, 9.444, 6.789], [7.071, 8.928, 19.019], [3.442, 9.956, 23.199], [1.972, 3.903, 17.3], [8.723, 7.721, 19.142], [8.678, 2.31, 21.198], [6.938, 7.516, 23.154], [6.944, 9.959, 23.202], [5.189, 3.557, 22.782], [5.259, 7.851, 19.123], [6.941, 0.899, 21.677], [8.685, 0.772, 17.694], [6.826, 1.161, 19.398], [3.44, 2.263, 23.149], [0.142, 0.119, 17.485], [3.444, 6.144, 21.676], [8.691, 10.28, 21.388], [1.897, 9.216, 17.394], [3.438, 4.707, 23.207], [1.617, 9.475, 13.814], [1.684, 2.303, 21.196], [-0.056, 4.703, 23.212], [8.686, 7.557, 21.196], [5.193, 10.28, 21.384], [6.904, 6.407, 19.628], [8.53, 6.372, 17.683], [6.755, 0.93, 15.686], [1.746, 2.64, 19.073], [3.436, 8.962, 19.441], [-0.037, 6.48, 19.584], [5.194, 8.809, 22.774], [5.187, 2.307, 21.194], [6.968, 5.068, 18.004], [6.939, 4.708, 23.211], [8.684, 2.4, 19.016], [9.457, 3.851, 12.935], [-0.066, 2.261, 23.152], [8.688, 3.558, 22.786], [6.78, -0.003, 17.533], [5.193, 5.028, 21.392], [5.226, 3.938, 17.319], [6.941, 6.147, 21.682], [3.448, 6.449, 19.372], [3.434, 1.185, 19.58], [1.695, 8.806, 22.774], [-0.055, 6.141, 21.679], [5.149, 2.615, 19.118], [8.405, 3.684, 17.433], [1.7, 7.552, 21.19], [6.934, 2.265, 23.154], [3.448, 7.514, 23.147], [8.692, 5.031, 21.399], [3.448, -0.131, 18.014], [3.441, 0.894, 21.674], [1.586, 7.835, 19.071], [-0.186, 8.961, 18.91], [5.44, 6.496, 17.608], [5.057, 9.184, 17.472], [-0.05, 7.512, 23.146], [3.485, 3.751, 19.297], [1.693, 5.025, 21.389], [8.692, 8.81, 22.779], [0.822, 6.624, 13.578], [1.917, 1.306, 17.466], [-0.058, 9.952, 23.205], [9.757, 5.51, 14.034], [3.449, 5.328, 17.632], [6.887, 3.696, 19.45], [1.689, 10.277, 21.386], [-0.06, 0.893, 21.679], [1.69, 3.557, 22.782], [3.529, 6.387, 15.908], [5.194, 7.556, 21.19], [8.417, 6.752, 12.684], [8.738, 9.519, 14.098], [5.059, 2.362, 15.517], [-0.062, 3.59, 19.13], [1.834, 7.725, 15.546], [5.389, 7.611, 15.672], [0.073, 4.378, 15.435], [4.978, 1.267, 17.522], [-0.156, 5.068, 17.56], [6.559, 3.197, 14.15], [7.424, 8.803, 16.306], [0.206, 3.024, 11.484], [-0.371, 9.111, 16.253], [8.559, 1.55, 14.419], [1.556, 6.566, 17.499], [-0.205, 8.461, 12.718], [1.611, 2.679, 15.42], [3.735, 8.899, 15.035], [-0.075, 1.34, 15.71], [0.061, 1.139, 19.426]]}, "run_times": ["melt and quench of 2 cells with the learned potential PET-MAD, 64 runs (164 atoms): 2,254 to 5,238 s each on 4 vCPUs (AMD EPYC, Intel Xeon).", "r²SCAN relaxation, 128 runs (164 atoms): 128 to 759 s each on 16 vCPUs (AMD EPYC, Intel Xeon).", "HSE06 single point, 4 runs (164 atoms): 476 to 512 s each on 16 vCPUs (AMD EPYC)."]}